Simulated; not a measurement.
{"formula": "YNiSb", "space_group": "F-43m", "property": "Seebeck coefficient against doping and temperature", "of": {"carriers": "holes"}, "method": {"name": "Boltzmann equation at a constant relaxation time, on HSE06's bands with spin–orbit coupling, as our own script fitted them to its levels and r²SCAN's", "program": "The DFT code and BoltzTraP2 26.3.1", "known_error": "In our tests on 16 doped crystals with gaps under 1 eV in r²SCAN, it missed 66 measured coefficients by 20 μV/K in the median, and nine in ten by under 70."}, "notes": ["BoltzTraP2 interpolated the bands from 175 k-points that symmetry leaves distinct, and misses further points near the edges by about 1 meV.", "In an intermetallic compound of a transition metal, HSE06 can make the gap far too wide.", "The undoped values hang on the gap, and the coefficient above all on the assumption that electrons and holes have the same relaxation time. At 300 K they hold only for a perfect crystal, since a real one's defects can outnumber so few carriers.", "Each mass is that of one parabolic band with as many holes and the same conductivity or Seebeck coefficient. Those are of the holes alone, and count the undoped crystal's own among them.", "While one sign of carrier conducts, the coefficient depends on how the relaxation time changes with energy, and not on its length. The second set of values has scattering in proportion to the density of states, which in doped crystals missed measurements by more, nearly always falling short, and sometimes had the wrong sign.", "Doping only moves the Fermi level in the static crystal's bands, which is crude at 10²¹ per cm³. Phonon drag and polarons are left out, and whether the crystal can be so doped or so heated isn't calculated."], "caution": "Some of these results are doubtful; see the notes after them.", "values": {"net_doping_per_cm3": [1e+18, 1e+19, 1e+20, 1e+21], "seebeck_coefficient_microvolt_per_K": {"300 K": [397, 209, 75, 25], "600 K": [151, 287, 141, 50], "900 K": [29, 137, 188, 74]}, "seebeck_coefficient_with_scattering_by_density_of_states_microvolt_per_K": {"300 K": [338, 155, 35, 5], "600 K": [312, 234, 79, 12], "900 K": [202, 212, 118, 20]}, "conductivity_over_relaxation_time_1e18_per_ohm_m_s": {"300 K": [0.097, 0.95, 8.2, 61], "600 K": [0.27, 0.9, 7.9, 60], "900 K": [1.5, 1.7, 7.6, 59]}, "undoped_seebeck_coefficient_microvolt_per_K": {"300 K": 156, "600 K": 46, "900 K": 14}, "undoped_seebeck_coefficient_with_scattering_by_density_of_states_microvolt_per_K": {"300 K": 603, "600 K": 303, "900 K": 200}, "undoped_conductivity_over_relaxation_time_1e18_per_ohm_m_s": {"300 K": 0.0023, "600 K": 0.25, "900 K": 1.5}, "undoped_carriers_of_each_sign_per_cm3": {"300 K": 1.5e+16, "600 K": 1.7e+18, "900 K": 1.1e+19}, "fermi_level_below_the_valence_band_top_eV": {"300 K": [-0.05, 0.02, 0.14, 0.49], "600 K": [-0.12, -0.04, 0.12, 0.48], "900 K": [-0.11, -0.08, 0.09, 0.46]}, "conductivity_mass_in_electron_masses": {"300 K": [0.29, 0.3, 0.34, 0.46], "600 K": [0.32, 0.33, 0.36, 0.47], "900 K": [0.35, 0.36, 0.38, 0.48]}, "seebeck_mass_in_electron_masses": {"300 K": [0.47, 0.48, 0.55, 0.83], "600 K": [0.53, 0.54, 0.6, 0.84], "900 K": [0.6, 0.61, 0.65, 0.85]}, "highest_power_factor_over_relaxation_time_1e10_W_per_m_K2_s": {"300 K": 4.9, "600 K": 17, "900 K": 34}, "doping_at_that_power_factor_per_cm3": {"300 K": 3e+20, "600 K": 3e+20, "900 K": 4e+20}, "seebeck_coefficient_at_that_power_factor_microvolt_per_K": {"300 K": 47, "600 K": 87, "900 K": 107}, "with_a_coefficient_of_at_least_100_microvolt_per_K": {"highest_power_factor_over_relaxation_time_1e10_W_per_m_K2_s": {"300 K": 4.9, "600 K": 17}, "doping_at_that_power_factor_per_cm3": {"300 K": 4e+19, "600 K": 2e+20}, "seebeck_coefficient_at_that_power_factor_microvolt_per_K": {"300 K": 121, "600 K": 102}}, "gap_of_these_bands_eV": 0.39}, "structure": {"cell": {"a": 6.33}, "sites": [["Y", "4a", 0, 0, 0], ["Ni", "4c", 0.25, 0.25, 0.25], ["Sb", "4b", 0.5, 0.5, 0.5]], "relaxed_in": "r²SCAN", "starting_structure": "a measured one from the Crystallography Open Database"}, "ground_state": {"method": "r²SCAN", "program": "dft", "energy_above_hull_meV_per_atom": 0, "magnetic_order": "none"}, "notes_on_the_results": {"notes": ["The bands are r²SCAN's, corrected by a fit to HSE06's own levels at 58 k-points. Near the edges the fit misses a point that is left out of it by about 4 meV, on average.", "The bands have a gap of 0.39 eV, against a gap of 0.36 eV in r²SCAN with spin–orbit coupling.", "Within 0.3 eV of their top, the valence bands have maxima at Γ (one valley, shared by 2 bands) and at Γ (one valley, 0.21 eV lower).", "The undoped crystal's own electrons and holes change the coefficient by 10 μV/K or more up to 10¹⁹ per cm³ at 600 K and up to 10¹⁹ at 900 K, and the second set's often at heavier doping and lower temperature too. Those values hang on the gap, and on giving electrons and holes the same relaxation time.", "The highest power factor is sought among the dopings of 10¹⁷ to 10²¹ per cm³ that give the coefficient the carriers' own sign, and leave the Fermi level within 0.5 eV of the gap. At 300 and 600 K its coefficient is under 100 μV/K in size, so the carriers' own conduction of heat would leave a poor thermoelectric.", "The remaining notes are on the crystal's structure and ground state.", "Without spin–orbit coupling, a narrow gap in r²SCAN of a compound of Sb, Te, Hg or Tl can be too wide as well as too narrow."]}, "run_times": {"this_property": ["r²SCAN+SOC single point with band energies, 5 runs (3 atoms, 7×7×7 k-mesh): from 9 s (bands at 10 k-points) to 27 s (bands at 91 k-points) on 4 vCPUs (AMD EPYC), summing to 83 s.", "Gaussian-process model of a hybrid's correction to the bands, 3 runs: 1 s each on 4 vCPUs (Intel Xeon), summing to 3 s.", "HSE06+SOC single point with band energies, 2 runs (3 atoms, 5×5×5 k-mesh, light settings): 49 s (bands at 20 k-points) and 59 s (bands at 28 k-points) on 16 vCPUs (AMD EPYC).", "BoltzTraP2, band interpolation and Boltzmann transport (3 atoms, 10 bands, 175 irreducible k-points): 18 s on 4 vCPUs (Intel Xeon).", "BoltzTraP2, band interpolation and search for valleys (3 atoms, 10 bands, 175 irreducible k-points): 30 s on 4 vCPUs (Intel Xeon).", "Together these used 38 vCPU-minutes."]}}